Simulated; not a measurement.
{"formula": "NbPt6Cu", "space_group": "P4/mmm", "property": "electric field gradients and quadrupole couplings", "method": {"name": "r²SCAN", "program": "our DFT code", "known_error": "In our tests on 74 crystals, 83 quadrupole couplings of various elements lay typically 10% from the measured ones, and within 25% four times in five, though small ones can be far off."}, "notes": ["The gradients are for atoms at rest. Vzz is the tensor's principal value of largest size. A coupling is the size of eQVzz/h, for the isotope's tabulated quadrupole moment Q (Stone, IAEA, INDC(NDS)-0833, 2021). A site's number counts its element's sites in the structure's order. The gradients are calculated with harder PAW data than usual, which can change the gradients at elements other than Pt by about a tenth.", "Spin–orbit coupling is left out, which can move the gradients at and beside Pt. In our tests it moved some heavy elements' by next to nothing, and Bi's in Bi₂Se₃ by over half."], "caution": "Some of these results are doubtful; see the notes after them.", "values": {"sites": {"Nb": {"Vzz_1e21_V_per_m2": -0.55, "asymmetry": 0.0, "isotope": "93Nb", "quadrupole_coupling_size_MHz": 4.25, "highest_NQR_line_MHz": 0.708}, "Cu": {"Vzz_1e21_V_per_m2": 2.03, "asymmetry": 0.0, "isotope": "63Cu", "quadrupole_coupling_size_MHz": 10.8, "highest_NQR_line_MHz": 5.41}}}, "structure": {"cell": {"a": 3.943, "c": 7.729}, "sites": [["Nb", "1a", 0, 0, 0], ["Pt", "1c", 0.5, 0.5, 0], ["Pt", "1d", 0.5, 0.5, 0.5], ["Pt", "4i", 0, 0.5, 0.2508], ["Cu", "1b", 0, 0, 0.5]], "relaxed_in": "r²SCAN", "starting_structure": "a guess, made by putting other elements into another crystal's structure, and relaxing or resizing it with learned potentials"}, "ground_state": {"method": "r²SCAN", "program": "our DFT code", "energy_above_hull_meV_per_atom": 0, "magnetic_order": "none"}, "notes_on_the_results": {"notes": ["By Löwdin's projections, Pt1's d orbitals hold 8.92 electrons, and dxy + dx²−y² − (dxz + dyz)/2 − dz² is −0.03, with z along the axis of Vzz; Pt2's d orbitals hold 9.01 electrons, and dxy + dx²−y² − (dxz + dyz)/2 − dz² is +0.11, with z along the axis of Vzz; Pt3's d orbitals hold 8.94 electrons, and dxy + dx²−y² − (dxz + dyz)/2 − dz² is +0.03, with z along the axis of Vzz. These counts move charge from anions to cations, so they compare only between sites with like neighbours, and to about 0.03 electron. A positive imbalance makes Vzz more positive, but uneven p orbitals, which aren't counted, often outweigh it.", "The gradient at Pt1, Pt2 and Pt3 is what is left of large parts that cancel. In our repeats of gradients over 0.3 × 10²¹ V/m² that passed our other checks, our DFT code's and VASP's sizes differed by over a quarter at 3 of 36 sites of Pd and 12 of 55 of Pt.", "At Nb and Cu, a coarser mesh of k-points may change the gradient by up to a quarter, or by 0.04 × 10²¹ V/m² where it is small."]}, "run_times": {"this_property": ["Our DFT code, r²SCAN single point with electric field gradients (8 atoms, 3,150 k-points, 800 eV cutoff): 44 s on 16 vCPUs (AMD EPYC).", "Our DFT code, r²SCAN single point with electric field gradients (8 atoms, 1,536 k-points, 800 eV cutoff): 69 s on 4 vCPUs (AMD EPYC).", "Our DFT code, r²SCAN single point (8 atoms, 810 k-points): 25 s on 4 vCPUs (AMD EPYC).", "Together these used 18 vCPU-minutes."]}}